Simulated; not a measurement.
{"formula": "Pu2Cl8F", "space_group": "P-1", "property": "a calculation that gave no result", "of": {"calculation": "the phonons' Boltzmann equation", "settings": {"functional": "r2SCAN", "temperature": 300, "grain": 100}}, "method": {"name": "the phonons' Boltzmann equation, for the crystal as relaxed in r²SCAN+rVV10", "program": "dft"}, "notes": ["The remaining notes are on the crystal's structure and ground state.", "A partly filled 5f shell has several states in r²SCAN, and a calculation can end in one that is up to 0.1 eV per atom above the lowest, with another gap and another ranking of the magnetic orders. An order of the 5f electrons can distort a crystal far more here than it really does: in our tests it strained a cubic one by 3.5%.", "r²SCAN puts the filled 5f levels of plutonium too high and the empty ones too low, so the real gap may be much wider than r²SCAN's, as it was by 1.5 to 2 eV in our tests of three dioxides.", "r²SCAN+rVV10 can choose the wrong magnetic order, or give one to a crystal that really has none."], "caution": "The crystal's structure or ground state is in some doubt; see the notes after the results.", "structure": {"cell": {"a": 6.085, "b": 6.677, "c": 7.17, "alpha": 74.36, "beta": 79.86, "gamma": 83.22}, "sites": [["Pu", "2i", 0.0019, 0.2017, 0.2092], ["Cl", "2i", 0.1451, 0.1647, 0.5551], ["Cl", "2i", 0.1821, 0.5651, 0.1164], ["Cl", "2i", 0.3394, 0.6215, 0.6418], ["Cl", "2i", 0.4242, 0.022, 0.1766], ["F", "1a", 0, 0, 0]], "relaxed_in": "r²SCAN+rVV10", "starting_structure": "a calculated one from the Alexandria database"}, "ground_state": {"method": "r²SCAN+rVV10", "program": "dft", "energy_above_hull_meV_per_atom": 103, "magnetic_order": "antiferromagnetic"}, "notes_on_the_results": {"notes": ["The conductivity isn't settled, since in 2 of the first 2 pairs of displaced supercells the electrons settled with other magnetic moments than the crystal's at rest.", "The remaining notes are on the crystal's structure and ground state.", "The crystal's relaxation began in space group C2/m with 11 atoms in the primitive cell, and didn't keep that symmetry.", "The ground state's moments on plutonium are the spins alone, without the orbital moments that spin–orbit coupling brings. The real moments on plutonium, and their order, may be quite different, or they may vanish.", "Against the structure on which the magnetic orders were first compared, the lowest one's relaxation strains the crystal by up to 4.6% and shifts atoms by up to 0.65 Å."]}, "run_times": {"this_calculation": ["Drawing of randomly displaced supercells: 2 s on 4 vCPUs (AMD EPYC).", "r²SCAN+rVV10 single point, with its SCF unconverged, 2 runs (110 atoms, 4 k-points, spin-polarised): 23 to 34 min each on 16 vCPUs.", "r²SCAN+rVV10 single point, 2 runs (110 atoms, 4 k-points, spin-polarised): 4.6 to 5.6 h each on 32 vCPUs (Intel Xeon).", "r²SCAN+rVV10 single point, 2 runs (66 atoms, 4 k-points, spin-polarised): 26 to 41 min each on 16 vCPUs (Intel Xeon).", "Together these used 360 vCPU-hours."]}}